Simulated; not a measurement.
{"material": "amorphous Ga₃₂Si₂₈W₂₀Zn₂₀ oxide", "nominal_atomic_percent": {"Ga": 11.27, "O": 64.79, "Si": 9.86, "W": 7.04, "Zn": 7.04}, "how_its_cells_were_made": "The learned potential PET-MAD-S 1.6 cooled 6 melts of about 100 atoms (starting temperature 3400 to 4300 K) at 75 to 96 K/ps, with its pressure corrected to DFT's, to 45% of their starting temperature, and then to 300 K in a few ps. VASP, in r²SCAN+rVV10 without spin, then relaxed each glass's atoms and volume at 0 K. Springs kept the hot anions from pairing. So fast a quench leaves more disorder than a real glass has, and the composition may really crystallise or unmix.", "cell": "Number 5 of 6. One cell's values scatter about the glass's.", "atoms_in_the_cell": {"Ga": 10, "O": 63, "Si": 10, "W": 7, "Zn": 7}, "structure": {"method": "A learned potential's quench, last relaxed in r²SCAN+rVV10 by our DFT code.", "cubic_cell_side_angstrom": 11.071, "positions_angstrom": {"Ga": [[1.97, 8.03, 6.27], [0.33, 7.65, 10.55], [9.91, 2.07, 7.21], [0.19, 0.04, 4.06], [1.44, 5.59, 4.14], [3.92, 5.65, 7.2], [8.8, 0.33, 9.5], [10.03, 8.87, 7.88], [7.16, 9.25, 1.2], [9.57, 5.52, 4.89]], "O": [[5.62, 4.72, 0.27], [0.41, 10.86, 2.22], [0.71, 9.27, 7.11], [3.74, 9.25, 1.23], [8.4, 5.61, 6.31], [5.8, 8.12, 5.88], [2.66, 4.38, 7.65], [6.74, 9.27, 10.54], [9.56, 0.38, 0.2], [1.88, 6.93, 10.02], [4.62, 2.95, 4.93], [7.97, 4.85, 9.03], [5.97, 10.39, 8.19], [2.17, 11.0, 10.85], [4.75, 10.99, 10.55], [7.18, 7.4, 8.26], [3.38, 9.05, 9.66], [3.35, 7.28, 7.74], [8.65, 2.78, 5.96], [5.5, 3.06, 9.26], [8.78, 9.91, 8.62], [8.35, 5.53, 1.72], [8.97, 2.04, 8.77], [3.3, 9.17, 5.82], [10.06, 1.45, 3.78], [4.18, 8.1, 3.64], [10.42, 0.35, 6.98], [0.21, 4.92, 5.38], [0.39, 2.95, 6.85], [1.8, 0.39, 8.15], [9.45, 7.19, 4.18], [3.01, 2.08, 9.84], [10.24, 7.46, 9.06], [3.91, 6.62, 1.49], [0.01, 9.56, 10.33], [5.63, 5.08, 7.4], [1.54, 7.35, 4.53], [7.09, 0.74, 10.18], [10.45, 9.46, 4.29], [5.6, 4.79, 3.06], [10.98, 4.65, 8.75], [8.09, 2.96, 0.28], [3.24, 4.49, 11.03], [6.1, 8.0, 1.89], [6.86, 10.86, 2.2], [7.42, 2.62, 2.82], [4.46, 6.61, 9.95], [1.39, 0.21, 5.38], [0.17, 5.87, 2.79], [10.56, 3.39, 1.42], [0.42, 8.33, 1.31], [9.27, 4.15, 3.74], [7.55, 0.79, 4.59], [5.07, 2.19, 0.91], [2.57, 4.36, 3.39], [1.06, 6.49, 7.06], [0.38, 1.74, 9.93], [3.93, 5.72, 5.37], [8.9, 8.6, 6.38], [5.38, 10.28, 4.42], [9.02, 9.15, 1.44], [7.82, 9.33, 4.07], [10.51, 5.94, 0.16]], "Si": [[1.75, 1.01, 9.67], [6.11, 10.53, 9.75], [9.1, 8.66, 4.79], [0.9, 10.94, 6.89], [4.33, 5.71, 0.23], [3.5, 10.06, 10.91], [4.51, 8.04, 2.07], [3.21, 7.49, 9.36], [6.84, 10.6, 3.84], [4.67, 8.88, 5.01]], "W": [[10.05, 5.05, 1.69], [4.36, 3.02, 10.61], [7.24, 5.79, 7.67], [10.52, 10.01, 0.93], [4.26, 4.41, 4.14], [8.58, 2.34, 4.19], [0.89, 4.68, 7.3]], "Zn": [[7.04, 1.44, 1.09], [0.3, 7.99, 3.19], [7.38, 2.9, 9.57], [9.61, 5.75, 9.5], [9.99, 2.38, 10.94], [6.94, 4.22, 1.62], [6.85, 9.11, 7.17]]}}, "density": {"method": "The volume that VASP's r²SCAN+rVV10 gave after the learned potential's quench.", "known_error": "It was 4% from the measured density (root mean square) in 45 oxide glasses and dense films.", "g_per_cm3": 4.56}, "thermal_conductivity": {"method": "Calculated by the harmonic theory of Allen and Feldman, in r²SCAN+rVV10 without spin, by our plane-wave PAW DFT code. That relaxed the cell's atoms again at its volume, to 0.003 eV/Å, and found its force constants by perturbation theory, at 500 eV and Γ. They were interpolated to 4×4×4 wavevectors, with the long-ranged forces of the Born charges. A mode's diffusivity sums its couplings to the others by the heat flux, and we gave that sum's delta function a Gaussian's standard deviation of 1.2 meV, which is four spacings of the lower half of the modes. The modes have Bose–Einstein statistics, and the structure is frozen at every temperature. Anharmonicity, the long free paths of sound waves, any electrons' heat and a film's interfaces are left out.", "known_error": "It usually reads low, and it failed its check on films. For about 55 bulk oxide glasses at room temperature, it gave a median 0.8 of the measured value, and 0.65 to 1.1 for eight in ten. About a quarter of those were measured as diffusivities, which we multiplied by our own heat capacities. For 19 oxide and nitride films the median was 0.8 too, but that range was 0.5 to 1.6, and it predicted the changes between one laboratory's films no better than assuming none. In–Zn and In–Ga–Zn oxides read 0.45 to 0.75, and no oxide of Hf or Zr could be checked. Other temperatures are nearly unchecked, and the cold values can be much lower still, as Si₃N₄'s was at 100 K.", "at_300_k_w_per_m_k": 0.59, "along_x_y_and_z_at_300_k_w_per_m_k": [0.605, 0.562, 0.604], "by_temperature_w_per_m_k": {"100 K": 0.361, "150 K": 0.458, "200 K": 0.518, "250 K": 0.56, "300 K": 0.59, "400 K": 0.631, "500 K": 0.656, "600 K": 0.672}}, "dielectric_response": {"method": "Perturbation theory in r²SCAN+rVV10 by our DFT code, on a shifted 2×2×2 mesh, with the ions' part from the harmonic modes at Γ. One soft mode can dominate that part in a cell.", "known_error": "These weren't themselves checked against measurements. In 356 oxide cells both constants were a median 2% above those of a method in VASP, whose static constant erred by about 25% against measured oxides. That one was 1.6 to 1.8 times too high for five of nine films with much La or Zr, and only 0.4 to 0.6 of the four highest measured constants, those of Nb₂O₅, SrTa₂O₆, LaLuO₃ and a bismuth borate.", "electronic_dielectric_constant": 3.05, "static_dielectric_constant": 9.67, "mean_born_charges_e": {"Ga": 3.05, "O": -1.77, "Si": 3.34, "W": 4.55, "Zn": 2.22}}, "run_times": ["r²SCAN+rVV10 relaxation, perturbation theory with a field and Allen–Feldman sums in our DFT code (97 atoms): 531 s on 16 vCPUs (AMD EPYC)."]}